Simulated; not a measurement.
{"formula": "La8CoNi2Ir", "space_group": "P2/m", "property": "electric field gradients and quadrupole couplings", "method": {"name": "r²SCAN", "program": "our DFT code", "known_error": "These runs use's own PAW data, which differ from the ground state's."}, "notes": ["The gradients are for atoms at rest. Vzz is the tensor's principal value of largest size. A coupling is the size of eQVzz/h, for the isotope's tabulated quadrupole moment Q (Stone, IAEA, INDC(NDS)-0833, 2021). A site's number counts its element's sites in the structure's order.", "Spin–orbit coupling is left out, which can move the gradients at and beside Ir. In our tests it moved some heavy elements' by next to nothing, and Bi's in Bi₂Se₃ by over half.", "The remaining notes are on the crystal's structure and ground state.", "r²SCAN puts the magnetic metals Cr, Fe and Co too low in energy beside many of their compounds, so one that has been made can seem unstable, most of all where that element is among its competing phases."], "caution": "Some of these results are doubtful; see the notes after them.", "structure": {"cell": {"a": 6.419, "b": 8.492, "c": 6.816, "beta": 92.28}, "sites": [["La", "2m", 0.3749, 0, 0.2613], ["La", "2n", 0.3821, 0.5, 0.2603], ["La", "4o", 0.1309, 0.2399, 0.7747], ["Co", "1a", 0, 0, 0], ["Ni", "2l", 0.5, 0.25, 0.5], ["Ir", "1b", 0, 0.5, 0]], "relaxed_in": "r²SCAN", "starting_structure": "a calculated one from the Alexandria database"}, "values": {"sites": {"La1": {"Vzz_1e21_V_per_m2": 5.76, "asymmetry": 0.7, "isotope": "139La", "quadrupole_coupling_size_MHz": 28.7, "highest_NQR_line_MHz": 5.82}, "La2": {"Vzz_1e21_V_per_m2": 5.66, "asymmetry": 0.74, "isotope": "139La", "quadrupole_coupling_size_MHz": 28.2, "highest_NQR_line_MHz": 5.69}, "La3": {"Vzz_1e21_V_per_m2": 6.6, "asymmetry": 0.69, "isotope": "139La", "quadrupole_coupling_size_MHz": 32.9, "highest_NQR_line_MHz": 6.69}, "Co": {"Vzz_1e21_V_per_m2": -5.97, "asymmetry": 0.8, "isotope": "59Co", "quadrupole_coupling_size_MHz": 60.6, "highest_NQR_line_MHz": 12.1}, "Ni": {"Vzz_1e21_V_per_m2": -8.03, "asymmetry": 0.6, "isotope": "61Ni", "quadrupole_coupling_size_MHz": 31.4, "highest_NQR_line_MHz": 16.6}, "Ir": {"Vzz_1e21_V_per_m2": 25.1, "asymmetry": 0.71, "Vzz_axis": "along b", "isotope": "191Ir", "quadrupole_coupling_size_MHz": 495, "highest_NQR_line_MHz": 267}}}, "ground_state": {"method": "r²SCAN", "program": "our DFT code", "energy_above_hull_meV_per_atom": 66, "magnetic_order": "none"}, "notes_on_the_results": {"notes": ["By Löwdin's projections in our DFT code, Ir's d orbitals hold 8.05 electrons, and dxy + dx²−y² − (dxz + dyz)/2 − dz² is +0.03, with z along the axis of Vzz. These counts move charge from anions to cations, so they compare only between sites with like neighbours, and to about 0.03 electron. A positive imbalance makes Vzz more positive, but uneven p orbitals, which aren't counted, often outweigh it.", "The gradient at Ir is less sure than the known error says.", "The gradient at Ni is less sure than the known error says. In our repeats of gradients over 0.3 × 10²¹ V/m² that passed our other checks, our DFT code's and VASP's sizes differed by over a quarter at 17 of 48 sites of Ni, against 4% of the sites of most other elements.", "At La1, La2, La3, Co and Ni, a coarser mesh of k-points may change the gradient by up to a quarter, or by 0.04 × 10²¹ V/m² where it is small.", "Where the asymmetry is near 1, Vzz's sign and axis say little."]}, "run_times": {"this_property": ["Our DFT code, r²SCAN single point with electric field gradients (12 atoms, 500 k-points): 7.8 min on 4 vCPUs (Intel Xeon).", "Our DFT code, r²SCAN single point with electric field gradients on a coarser k-mesh as a check (12 atoms, 240 k-points): 2.8 min on 4 vCPUs (Intel Xeon).", "Our DFT code, r²SCAN single point (12 atoms, 240 k-points): 25 s on 16 vCPUs (AMD EPYC).", "Together these used 49 vCPU-minutes."]}}